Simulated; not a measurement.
{"formula": "CrGa3", "space_group": "P4_2/mnm", "property": "spin–orbit splittings at the band edges", "method": {"name": "r²SCAN with spin–orbit coupling", "program": "dft", "known_error": "In our tests on 11 semiconductors with no atom heavier than tellurium, r²SCAN's split-off energies were typically 5% under the measured ones (in Carrier and Wei, arXiv:cond-mat/0403409), while its gaps are usually too narrow, and its spin splittings have had only one test against measurement (Sakano et al., arXiv:1205.3005)."}, "notes": ["The bands, and so the gap, were made self-consistent with spin–orbit coupling, with no atom moved.", "The crystal has an inversion, which with time reversal keeps every level twofold, so no band's spins are split.", "Coordinates of k are in the reciprocal axes of the conventional cell.", "The remaining notes are on the crystal's structure and ground state.", "r²SCAN puts the magnetic metals Cr, Fe and Co too low in energy beside many of their compounds, so one that has been made can seem unstable, most of all where that element is among its competing phases.", "In an intermetallic compound, boride, carbide or silicide of a transition metal, the gap in r²SCAN can be too wide as well as too narrow."], "caution": "The crystal's structure or ground state is in some doubt; see the notes after the results.", "values": {"r²SCAN_gap_without_the_coupling_eV": 0.23, "r²SCAN_gap_with_the_coupling_eV": 0.23, "valence_top_at": "near k = (0.32, 0.31, 0.5)", "conduction_bottom_at": "near k = (0.1, 0.1, 0.5)", "valence_spin_splitting_meV": 0, "valence_spin_splitting_coefficient_α_eV_Å": 0, "conduction_spin_splitting_meV": 0, "conduction_spin_splitting_coefficient_α_eV_Å": 0}, "structure": {"cell": {"a": 6.148, "c": 7.066}, "sites": [["Cr", "4f", 0.1289, 0.1289, 0], ["Ga", "4c", 0, 0.5, 0], ["Ga", "8j", 0.3286, 0.3286, 0.2518]], "relaxed_in": "r²SCAN", "starting_structure": "a calculated one from the Open Quantum Materials Database"}, "ground_state": {"method": "r²SCAN", "program": "dft", "energy_above_hull_meV_per_atom": 83, "magnetic_order": "none"}, "notes_on_the_results": {"notes": ["Without the coupling, neither edge is a threefold level that lies clear of the other bands, so no split-off energy is given.", "The remaining notes are on the crystal's structure and ground state.", "Another structure of this formula, one built by analogy with a form of CrAl₃, in space group I4/mmm, lies 20 meV per atom below the crystal."]}, "run_times": {"this_property": ["r²SCAN+SOC single point with band energies (16 atoms, 54 k-points, with a search for the band edges over many further k-points): 17 s on 16 vCPUs (AMD EPYC)."]}}